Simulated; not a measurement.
{"formula": "BaPb", "space_group": "Cmcm", "property": "Seebeck coefficient against doping and temperature", "of": {"carriers": "holes"}, "method": {"name": "Boltzmann equation at a constant relaxation time, on r²SCAN's bands with spin–orbit coupling", "program": "The DFT code and BoltzTraP2 26.3.1", "known_error": "In our tests on six undoped semimetals at 300 K, it had the wrong sign in four, and missed the measured coefficients by 9 to 177 μV/K. In later tests with the DFT code on ScAs and WSi₂, whose bands overlap by over 1 eV, it had the right signs, and missed their small coefficients by up to 7 μV/K. Our only test on a doped crystal whose bands overlap by over 0.1 eV in r²SCAN was Cu₃SbSe₄, which is really a semiconductor, and there it missed measured coefficients by up to 340 μV/K."}, "notes": ["BoltzTraP2 interpolated the bands from 817 k-points that symmetry leaves distinct, and misses further points near the edges by about 3 meV.", "Each mass is that of one parabolic band with as many holes and the same conductivity or Seebeck coefficient. Those are of the holes alone, and count the undoped crystal's own among them.", "The values without an axis are for grains of all orientations side by side.", "While one sign of carrier conducts, the coefficient depends on how the relaxation time changes with energy, and not on its length. The second set of values has scattering in proportion to the density of states, which in doped crystals missed measurements by more, nearly always falling short, and sometimes had the wrong sign. Among undoped semimetals it had the measured sign in CoSi, NbP, NbAs, TaAs and ScAs, but on r²SCAN's bands not in Fe₂VAl.", "Doping only moves the Fermi level in the static crystal's bands, which is crude at 10²¹ per cm³. Phonon drag and polarons are left out, and whether the crystal can be so doped or so heated isn't calculated."], "caution": "Some of these results are doubtful; see the notes after them.", "structure": {"cell": {"a": 5.388, "b": 12.736, "c": 4.867}, "sites": [["Ba", "4c", 0, 0.1318, 0.25], ["Pb", "4c", 0, 0.422, 0.25]], "relaxed_in": "r²SCAN", "starting_structure": "a calculated one from the Materials Project"}, "values": {"net_doping_per_cm3": [1e+18, 1e+19, 1e+20, 1e+21], "seebeck_coefficient_microvolt_per_K": {"300 K": [-8, -8, -7, -1], "600 K": [-15, -15, -14, -2], "900 K": [-23, -23, -22, -6]}, "seebeck_coefficient_with_scattering_by_density_of_states_microvolt_per_K": {"300 K": [5, 5, 3, 12], "600 K": [18, 18, 18, 14], "900 K": [28, 28, 27, 15]}, "seebeck_coefficient_by_axis_microvolt_per_K": {"a": {"300 K": [2, 2, 2, 6], "600 K": [8, 8, 8, 12], "900 K": [14, 14, 14, 18]}, "b": {"300 K": [-40, -40, -40, -17], "600 K": [-84, -84, -83, -44], "900 K": [-118, -118, -117, -84]}, "c": {"300 K": [-9, -9, -9, -5], "600 K": [-18, -18, -18, -9], "900 K": [-29, -29, -28, -17]}}, "conductivity_over_relaxation_time_1e18_per_ohm_m_s": {"300 K": [78, 78, 77, 69], "600 K": [78, 78, 77, 71], "900 K": [80, 80, 79, 73]}, "conductivity_over_relaxation_time_by_axis_1e18_per_ohm_m_s": {"a": {"300 K": [81, 81, 82, 88], "600 K": [81, 81, 82, 89], "900 K": [82, 82, 83, 91]}, "b": {"300 K": [20, 20, 18, 9.9], "600 K": [21, 21, 20, 11], "900 K": [24, 24, 22, 13]}, "c": {"300 K": [130, 130, 130, 110], "600 K": [130, 130, 130, 110], "900 K": [130, 130, 130, 120]}}, "undoped_seebeck_coefficient_microvolt_per_K": {"300 K": -8, "600 K": -15, "900 K": -23}, "undoped_seebeck_coefficient_with_scattering_by_density_of_states_microvolt_per_K": {"300 K": 5, "600 K": 18, "900 K": 28}, "undoped_seebeck_coefficient_by_axis_microvolt_per_K": {"a": {"300 K": 2, "600 K": 8, "900 K": 14}, "b": {"300 K": -40, "600 K": -84, "900 K": -118}, "c": {"300 K": -9, "600 K": -18, "900 K": -29}}, "undoped_conductivity_over_relaxation_time_1e18_per_ohm_m_s": {"300 K": 78, "600 K": 78, "900 K": 80}, "undoped_conductivity_over_relaxation_time_by_axis_1e18_per_ohm_m_s": {"a": {"300 K": 81, "600 K": 81, "900 K": 82}, "b": {"300 K": 20, "600 K": 21, "900 K": 24}, "c": {"300 K": 130, "600 K": 130, "900 K": 130}}, "undoped_carriers_of_each_sign_per_cm3": {"300 K": 4.6e+20, "600 K": 5.2e+20, "900 K": 6.2e+20}, "fermi_level_below_the_valence_band_top_eV": {"300 K": [0.29, 0.29, 0.3, 0.45], "600 K": [0.3, 0.3, 0.31, 0.45], "900 K": [0.31, 0.32, 0.33, 0.46]}, "conductivity_mass_in_electron_masses": {"300 K": [0.3, 0.3, 0.32, 0.49], "600 K": [0.34, 0.34, 0.35, 0.51], "900 K": [0.4, 0.4, 0.41, 0.55]}, "seebeck_mass_in_electron_masses": {"300 K": [0.47, 0.47, 0.47, 0.4], "600 K": [0.49, 0.49, 0.48, 0.41], "900 K": [0.5, 0.49, 0.49, 0.4]}, "overlap_of_these_bands_eV": 0.56}, "ground_state": {"method": "r²SCAN", "program": "dft", "energy_above_hull_meV_per_atom": 0, "magnetic_order": "none"}, "notes_on_the_results": {"notes": ["The undoped crystal's own electrons and holes change the coefficient by 10 μV/K or more up to 10²¹ per cm³ at 300 K, up to 10²¹ at 600 K and up to 10²¹ at 900 K, and the second set's often at heavier doping and lower temperature too. Those values, of which some even have their sign reversed, hang on the overlap, and on giving electrons and holes the same relaxation time. r²SCAN can close a real gap. HSE06 gives these bands no gap.", "The bands have an overlap of 0.56 eV, against an overlap of 0.61 eV without spin–orbit coupling. A narrow gap or an overlap can change much with the method, and these results with it.", "Within 0.3 eV of their top, the valence bands have maxima at a point near k = (0.03, 1, 0.15) (2 valleys). Here k is in the reciprocal axes of the conventional cell. Valleys with a barrier of under 15 meV between them count as one.", "If the real crystal has a gap, even HSE06 may leave it too narrow or closed, since the structure was relaxed without one, which can move the bonds that set it.", "The undoped values hang on the overlap, and the coefficient above all on the assumption that electrons and holes have the same relaxation time. At 300, 600 and 900 K the two sets disagree even in its sign, so the bands alone don't settle it.", "No doping that was calculated gives the coefficient the carriers' own sign, so they have no power factor."]}, "run_times": {"this_property": ["r²SCAN+SOC single point with band energies, 4 runs (4 atoms, 336 k-points): from 11 s (bands at 265 k-points) to 26 s (bands at 259 k-points) on 16 vCPUs, summing to 70 s.", "BoltzTraP2, band interpolation and Boltzmann transport (4 atoms, 6 bands, 817 irreducible k-points): 21 s on 4 vCPUs (AMD EPYC).", "BoltzTraP2, band interpolation and search for valleys (4 atoms, 6 bands, 817 irreducible k-points): 19 s on 4 vCPUs (AMD EPYC).", "Together these used 21 vCPU-minutes."]}}